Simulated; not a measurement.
{"formula": "LiNd6O4(BO3)3F2", "space_group": "C2/c", "property": "band gap", "method": {"name": "HSE06, without phonons or spin–orbit coupling", "program": "our DFT code", "known_error": "In our tests on crystals other than halides to which it gave 4 to 6 eV, HSE06 missed 14 measured band gaps by 0.4 eV on average, nearly always too narrow, and 28 edges of absorption by as much, either way."}, "notes": ["HSE06's band edges were sought on its k-mesh, at points where the ground state's bands lie at or near their edges, and where its own levels pointed to a narrower gap. So a place that symmetry doesn't fix is usually taken from those bands, and is only rough.", "Real 4f levels can lie within the gap, and absorb light below it.", "Coordinates of k are in the reciprocal axes of the conventional cell.", "The remaining notes are on the crystal's structure and ground state.", "Nd is calculated as trivalent, with its 4f electrons held in the core, so their moment and levels are left out. Its PAW file is pslibrary's, regenerated with an added f projector that was set by agreement with VASP."], "structure": {"cell": {"a": 12.135, "b": 6.966, "c": 16.102, "beta": 104.74}, "sites": [["Li", "4e", 0, 0.0729, 0.25], ["Nd", "8f", 0.0485, 0.4275, 0.4007], ["Nd", "8f", 0.1359, 0.1003, 0.6128], ["Nd", "8f", 0.2173, 0.0846, 0.9057], ["B", "4e", 0, 0.7156, 0.25], ["B", "8f", 0.1778, 0.2623, 0.2491], ["O", "4e", 0, 0.5214, 0.25], ["O", "8f", 0.0236, 0.1843, 0.8271], ["O", "8f", 0.0952, 0.1981, 0.1796], ["O", "8f", 0.1047, 0.4216, 0.5595], ["O", "8f", 0.17, 0.2266, 0.3326], ["O", "8f", 0.229, 0.1406, 0.7607], ["O", "8f", 0.2307, 0.4157, 0.9388], ["F", "8f", 0.0682, 0.0861, 0.4566]], "relaxed_in": "r²SCAN", "starting_structure": "a calculated one from the Materials Project"}, "values": {"band_gap_eV": 5.99, "gap_type": "indirect", "valence_top_at": "zone-boundary point k = (0.5, 0.5, 0)", "conduction_bottom_at": "Γ", "least_direct_gap_eV": 6.04, "least_direct_gap_at": "near k = (0.02, 0, −0.2)"}, "ground_state": {"method": "r²SCAN", "program": "our DFT code", "energy_above_hull_meV_per_atom": 0, "band_gap_eV": 4.84, "magnetic_order_without_4f_moments": "none"}, "run_times": {"this_property": ["Our DFT code, HSE06 single point with band energies (50 atoms, 9 k-points, bands at 8 k-points): 15 min on 16 vCPUs (AMD EPYC)."]}}